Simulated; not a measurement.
{"series": "H (between the sites) paired with another guest in Mo", "what_changes": "the other guest", "about": "These values are gathered from the members' own records, and the series may have further members that aren't given here. A pair of members is compared in the methods that have both. The methods disagree on it if two put it in opposite orders, each by more than any stated margin, and it's otherwise too close to tell if one is within that margin. Signs are counted likewise. A percentage is null where the mean size is within the margin. Agreement between methods doesn't show that they're right.", "quantities": [{"quantity": "the greatest binding energy among the forms calculated, positive where the two attract, in eV", "methods_and_checks": ["Plane-wave PAW DFT in VASP 6.6.1, at 0 K and with no zero-point energy, in one periodic supercell of the ideal crystal. The learned potential PET-MAD proposed starts, and r²SCAN relaxed them. PBEsol and RPBE are single points on those structures, scaled to each one's own volume, and might themselves prefer others. All three share r²SCAN's corrections for a denser k-mesh and for elastic images. Against five measured pairs of substitutional metals in Cu and Ag, r²SCAN's mean error is 0.03 eV (29%), and it missed our mark on their differences, so close members may be out of order. It binds six measured pairs with interstitial guests in Nb and Ta 8 to 80% too weakly, which met our mark for two interstitials, and missed it for an interstitial with a substitutional guest. Compounds haven't been checked. In three tests in Al and Cu, a larger cell moved r²SCAN's values by 0.001 to 0.08 eV (2 to 60%)."], "members": [{"member": "Al (in place of Mo)", "note": "r²SCAN's are 2.83 Å apart.", "r²SCAN": 0.103, "PBEsol": 0.102, "RPBE": 0.095}, {"member": "B (between the sites)", "note": "r²SCAN's are 3.60 Å apart.", "r²SCAN": 0.082, "PBEsol": 0.086, "RPBE": 0.082}, {"member": "C (between the sites)", "note": "r²SCAN's are 3.92 Å apart. Its own record lists doubts.", "r²SCAN": 0.098, "PBEsol": 0.102, "RPBE": 0.098}, {"member": "Cl (in place of Mo)", "note": "r²SCAN's are 2.20 Å apart.", "r²SCAN": 0.663, "PBEsol": 0.576, "RPBE": 0.557}, {"member": "Cu (in place of Mo)", "note": "r²SCAN's are 1.68 Å apart.", "r²SCAN": 0.405, "PBEsol": 0.415, "RPBE": 0.347}, {"member": "F (off-centre in a vacancy of Mo)", "note": "r²SCAN's are 2.37 Å apart. Its own record lists doubts.", "r²SCAN": 0.987, "PBEsol": 0.994, "RPBE": 0.904}, {"member": "H (between the sites)", "note": "r²SCAN's are 3.14 Å apart.", "r²SCAN": 0.022, "PBEsol": 0.034, "RPBE": 0.029}, {"member": "Mn (in place of Mo)", "note": "r²SCAN's are 1.75 Å apart. Its own record lists doubts.", "r²SCAN": 0.276, "PBEsol": 0.298, "RPBE": 0.264}, {"member": "N (between the sites)", "note": "r²SCAN's are 3.89 Å apart. Its own record lists doubts.", "r²SCAN": 0.094, "PBEsol": 0.099, "RPBE": 0.091}, {"member": "O (between the sites)", "note": "r²SCAN's are 2.38 Å apart.", "r²SCAN": 0.183, "PBEsol": 0.207, "RPBE": 0.229}, {"member": "P (in place of Mo)", "note": "r²SCAN's are 2.91 Å apart. Its own record lists doubts.", "r²SCAN": 0.055, "PBEsol": 0.06, "RPBE": 0.063}, {"member": "Ru (in place of Mo)", "note": "r²SCAN's are 1.75 Å apart.", "r²SCAN": 0.107, "PBEsol": 0.126, "RPBE": 0.113}, {"member": "S (in place of Mo)", "note": "r²SCAN's are 2.18 Å apart.", "r²SCAN": 0.461, "PBEsol": 0.394, "RPBE": 0.458}, {"member": "Si (in place of Mo)", "note": "r²SCAN's are 2.89 Å apart.", "r²SCAN": 0.04, "PBEsol": 0.043, "RPBE": 0.039}, {"member": "Ta (in place of Mo)", "note": "r²SCAN's are 2.85 Å apart.", "r²SCAN": 0.05, "PBEsol": 0.05, "RPBE": 0.044}, {"member": "Ti (in place of Mo)", "note": "r²SCAN's are 1.83 Å apart.", "r²SCAN": 0.245, "PBEsol": 0.224, "RPBE": 0.212}, {"member": "W (in place of Mo)", "note": "r²SCAN's are 4.80 Å apart.", "r²SCAN": 0.003, "PBEsol": 0.001, "RPBE": 0.003}], "agreement": {"margin": 0.02, "all methods": {"on_each_member's_sign": {"agree": 16, "disagree": 0, "too_close_to_tell": 1}, "on_each_pair's_order": {"agree": 118, "disagree": 1, "too_close_to_tell": 17}}, "PBEsol against r²SCAN": {"on_each_member's_sign": {"agree": 16, "disagree": 0, "too_close_to_tell": 1}, "on_each_pair's_order": {"agree": 119, "disagree": 1, "too_close_to_tell": 16}, "mean_difference": -0.00371, "mean_absolute_difference_as_percent_of_the_mean_size": 7.6, "mean_absolute_difference_in_changes_between_members_as_percent_of_their_mean_size": 10.4}, "RPBE against r²SCAN": {"on_each_member's_sign": {"agree": 16, "disagree": 0, "too_close_to_tell": 1}, "on_each_pair's_order": {"agree": 119, "disagree": 0, "too_close_to_tell": 17}, "mean_difference": -0.0145, "mean_absolute_difference_as_percent_of_the_mean_size": 9.8, "mean_absolute_difference_in_changes_between_members_as_percent_of_their_mean_size": 13.9}}}, {"quantity": "the binding energy of the closest form calculated (r²SCAN's lowest of any within 0.15 Å of the least distance), positive where the two attract, in eV", "methods_and_checks": ["Plane-wave PAW DFT in VASP 6.6.1, at 0 K and with no zero-point energy, in one periodic supercell of the ideal crystal. The learned potential PET-MAD proposed starts, and r²SCAN relaxed them. PBEsol and RPBE are single points on those structures, scaled to each one's own volume, and might themselves prefer others. All three share r²SCAN's corrections for a denser k-mesh and for elastic images. Against five measured pairs of substitutional metals in Cu and Ag, r²SCAN's mean error is 0.03 eV (29%), and it missed our mark on their differences, so close members may be out of order. It binds six measured pairs with interstitial guests in Nb and Ta 8 to 80% too weakly, which met our mark for two interstitials, and missed it for an interstitial with a substitutional guest. Compounds haven't been checked. In three tests in Al and Cu, a larger cell moved r²SCAN's values by 0.001 to 0.08 eV (2 to 60%)."], "members": [{"member": "Al (in place of Mo)", "note": "r²SCAN's are 1.81 Å apart.", "r²SCAN": 0.037, "PBEsol": 0.039, "RPBE": 0.024}, {"member": "B (between the sites)", "note": "r²SCAN's are 1.91 Å apart.", "r²SCAN": -0.164, "PBEsol": -0.115, "RPBE": -0.145}, {"member": "C (between the sites)", "note": "r²SCAN's are 2.05 Å apart. Its own record lists doubts.", "r²SCAN": -0.329, "PBEsol": -0.285, "RPBE": -0.301}, {"member": "Cl (in place of Mo)", "note": "r²SCAN's are 2.20 Å apart.", "r²SCAN": 0.663, "PBEsol": 0.576, "RPBE": 0.557}, {"member": "Cu (in place of Mo)", "note": "r²SCAN's are 1.68 Å apart.", "r²SCAN": 0.405, "PBEsol": 0.415, "RPBE": 0.347}, {"member": "F (off-centre in a vacancy of Mo)", "note": "r²SCAN's are 2.13 Å apart. Its own record lists doubts.", "r²SCAN": 0.925, "PBEsol": 0.917, "RPBE": 0.848}, {"member": "H (between the sites)", "note": "r²SCAN's are 1.62 Å apart.", "r²SCAN": -0.43, "PBEsol": -0.374, "RPBE": -0.385}, {"member": "Mn (in place of Mo)", "note": "r²SCAN's are 1.75 Å apart. Its own record lists doubts.", "r²SCAN": 0.276, "PBEsol": 0.298, "RPBE": 0.264}, {"member": "N (between the sites)", "note": "r²SCAN's are 2.09 Å apart. Its own record lists doubts.", "r²SCAN": -0.348, "PBEsol": -0.341, "RPBE": -0.325}, {"member": "O (between the sites)", "note": "r²SCAN's are 2.38 Å apart.", "r²SCAN": 0.183, "PBEsol": 0.207, "RPBE": 0.229}, {"member": "P (in place of Mo)", "note": "r²SCAN's are 2.08 Å apart. Its own record lists doubts.", "r²SCAN": -0.122, "PBEsol": -0.086, "RPBE": -0.066}, {"member": "Ru (in place of Mo)", "note": "r²SCAN's are 1.75 Å apart.", "r²SCAN": 0.107, "PBEsol": 0.126, "RPBE": 0.113}, {"member": "S (in place of Mo)", "note": "r²SCAN's are 2.18 Å apart.", "r²SCAN": 0.461, "PBEsol": 0.394, "RPBE": 0.458}, {"member": "Si (in place of Mo)", "note": "r²SCAN's are 1.83 Å apart.", "r²SCAN": -0.19, "PBEsol": -0.142, "RPBE": -0.161}, {"member": "Ta (in place of Mo)", "note": "r²SCAN's are 1.90 Å apart.", "r²SCAN": 0.047, "PBEsol": 0.033, "RPBE": 0.034}, {"member": "Ti (in place of Mo)", "note": "r²SCAN's are 1.83 Å apart.", "r²SCAN": 0.245, "PBEsol": 0.224, "RPBE": 0.212}, {"member": "W (in place of Mo)", "note": "r²SCAN's are 1.84 Å apart.", "r²SCAN": -0.07, "PBEsol": -0.07, "RPBE": -0.07}], "agreement": {"margin": 0.02, "all methods": {"on_each_member's_sign": {"agree": 17, "disagree": 0}, "on_each_pair's_order": {"agree": 130, "disagree": 1, "too_close_to_tell": 5}}, "PBEsol against r²SCAN": {"on_each_member's_sign": {"agree": 17, "disagree": 0}, "on_each_pair's_order": {"agree": 131, "disagree": 1, "too_close_to_tell": 4}, "mean_difference": 0.00706, "mean_absolute_difference_as_percent_of_the_mean_size": 10.3, "mean_absolute_difference_in_changes_between_members_as_percent_of_their_mean_size": 10.2}, "RPBE against r²SCAN": {"on_each_member's_sign": {"agree": 17, "disagree": 0}, "on_each_pair's_order": {"agree": 131, "disagree": 0, "too_close_to_tell": 5}, "mean_difference": -0.00371, "mean_absolute_difference_as_percent_of_the_mean_size": 11.3, "mean_absolute_difference_in_changes_between_members_as_percent_of_their_mean_size": 11.8}}}]}